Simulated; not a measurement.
{"formula": "CsAs2Se3", "space_group": "Pnma", "property": "point defect", "of": {"defect": "Br on Se's site", "site": ["Se", "4c", 0.0945, 0.25, 0.5936]}, "method": {"name": "DD-RSH-CAM supercell at one k-point, with the atoms held where r²SCAN+rVV10 left them after a search in PBEsol, and corrected for its size", "program": "VASP 6.6.1, with our DFT code for the band gap and the permittivities, and pydefect 0.10.1 for the correction", "known_error": "Seventeen donors' levels were 0.19 eV from measured ones on average, but the six deeper than 0.1 eV were 0.4 off and the worst 1.7."}, "notes": ["Charges from +1 to −1 were calculated, in a supercell of 96 atoms whose images lie 14.9 Å apart. There, at one mean-value k-point, away from Γ, VASP relaxed twelve defect structures with PBEsol, and then, with r²SCAN+rVV10, the best at each charge that the defect held. A relaxation stops, often at its first step in the second functional, once it is predicted to gain under 4 meV more in the first or 8 meV in the second, and that gain is counted. One that runs out of steps may have up to 50 meV left. The size correction (after Kumagai and Oba) uses a static permittivity of 10.2 to 16.5 by axis. Of three sites it is on the one that is lowest at a charge of +1, by 0.08 and 0.20 eV in PBEsol. Its other charges were started only there, and on another site its levels may differ. Of the four sites that Se has, only three were calculated.", "Only the nearest neighbours are listed, so longer bonds may be left out.", "The remaining notes are on the crystal's structure and ground state.", "The gap in r²SCAN+rVV10 is typically 20 to 30% too narrow, by our tests."], "caution": "Some of these results are doubtful; see the notes after them.", "structure": {"cell": {"a": 14.734, "b": 7.474, "c": 13.357}, "sites": [["Cs", "4c", 0.0808, 0.25, 0.0964], ["Cs", "4c", 0.4061, 0.25, 0.0886], ["As", "4c", 0.2896, 0.25, 0.434], ["As", "4c", 0.4852, 0.25, 0.7785], ["As", "8d", 0.2439, 0.5812, 0.2275], ["Se", "4c", 0.0945, 0.25, 0.5936], ["Se", "4c", 0.3918, 0.25, 0.57], ["Se", "8d", 0.1151, 0.5117, 0.3372], ["Se", "8d", 0.1396, 0.0085, 0.8545]], "relaxed_in": "r²SCAN+rVV10", "starting_structure": "a calculated one from the Materials Project"}, "values": {"host_band_gap_eV": 2.35, "stable_charges": [1, 0, -1], "transition_levels": [{"charges": "+1/0", "above_valence_band_eV": 1.47, "below_conduction_band_eV": 0.88}, {"charges": "0/-1", "above_valence_band_eV": 1.54, "below_conduction_band_eV": 0.81}]}, "ground_state": {"method": "r²SCAN+rVV10", "program": "our DFT code", "energy_above_hull_meV_per_atom": 0, "magnetic_order": "none"}, "notes_on_the_results": {"notes": ["VASP then ran DD-RSH-CAM on three of the defect's structures and on the perfect cell, with the atoms held. Those are the states that were stable in r²SCAN or might become so, and the hybrid hasn't tested any other charge. The valence-band top is the perfect cell's highest level, moved by r²SCAN's step from its k-point to the true top, and the gap of 2.4 eV is DD-RSH-CAM's by our DFT code. DD-RSH-CAM's share of exact exchange falls from 100% at short range to 14% at long range, which is the inverse of the crystal's electronic permittivity, and is half way between at 0.4 Å.", "As the Fermi level rises through the gap, the defect's charge goes from +1 to 0, then −1. (+1/0) lies 1.47 eV above the valence-band top and 0.88 eV below the conduction-band bottom. (0/−1) lies 1.54 eV above the valence-band top and 0.81 eV below the conduction-band bottom.", "Counting from the valence-band top, the study from r²SCAN+rVV10's energies, in HSE06's gap of 2.1 eV, has (+1/0) at 1.16 eV; (0/−1) at 1.31 eV. That puts (+1/0) 0.92 eV and (0/−1) 0.77 eV below HSE06's conduction-band bottom.", "At a charge of +1, it has 1 As at 2.57 Å, where Se had 1 As at 2.35 Å. At a charge of 0, with one unpaired electron and 64% of the atoms' spin on two As, it has 4 As at 3.06 to 3.36 Å and 3 Cs at 3.61 to 3.70 Å, where Se had 3 As at 2.35 to 3.23 Å and 3 Cs at 3.69 to 3.74 Å, and lies 0.3 Å off the site. At a charge of −1, it has 4 As at 3.20 to 3.27 Å, 3 Cs at 3.62 to 3.70 Å and 2 Se at 3.70 Å, where Se had 3 As at 2.35 to 3.23 Å and 3 Cs at 3.69 to 3.74 Å, and lies 0.4 Å off the site.", "At a charge of −1, DD-RSH-CAM leaves a force of 0.7 eV/Å, net of any in the perfect cell, on an atom, so that state might gain up to some tenths of an eV by relaxing.", "The charge 0 is stable by only 0.04 eV, which is within this method's error, so it may not be stable at all."]}, "run_times": {"this_property": ["Our DFT code, r²SCAN DFPT permittivity and Born charges with their ground state (48 atoms, 12 k-points, further k-points of its own for the field's response): 2.1 min on 16 vCPUs (AMD EPYC).", "Our DFT code, RPA@r²SCAN dielectric matrix at one q-point with its ground state (48 atoms, 2 k-points, 6,136 empty bands, 100 eV screening cutoff): 96 min on 16 vCPUs (Intel Xeon).", "Our DFT code, DD-RSH-CAM single point (48 atoms, 4 k-points): 14 min on 32 vCPUs (Intel Xeon).", "Our DFT code, DD-RSH-CAM's screened stand-in single point with band energies (48 atoms, 4 k-points, bands at 3 k-points): 3.2 h on 32 vCPUs (Intel Xeon).", "Our DFT code, r²SCAN single point, 2 runs (48 atoms): 22 s (12 k-points) and 33 s (45 k-points) on 16 vCPUs (AMD EPYC).", "Our DFT code, r²SCAN single point with band energies, 3 runs (48 atoms): from 36 s (16 k-points, bands at 4 k-points) to 1.9 min (12 k-points, bands at 57 k-points) on 16 vCPUs (AMD EPYC), summing to 4.0 min.", "Our DFT code, HSE06 single point with band energies (48 atoms, 4 k-points, bands at 3 k-points): 1.9 h on 32 vCPUs (AMD EPYC).", "Our DFT code, r²SCAN DFPT Γ-point phonons, permittivity and Born charges with their ground state (48 atoms, 12 k-points, further k-points of its own for the field's response): 8.6 min on 16 vCPUs (AMD EPYC).", "pydefect, finite-size charge corrections, 13 runs: 2 to 3 s each on 4 vCPUs, summing to 30 s.", "Its runs, timed or not, include those on the perfect crystal, and the semilocal search for the defect's structures."]}}